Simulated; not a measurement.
{"formula": "Ba4RhAsI2", "space_group": "P2/m", "property": "Bader charges", "method": {"name": "r²SCAN+rVV10, with Bader's analysis of the density", "program": "our DFT code", "known_error": "In our tests on over 100 crystals, our DFT code's and VASP's mean charges of an element differed by 0.01 e in the median, and by about 0.3 e at most, in perchlorates, where our DFT code's match a calculation with all the electrons."}, "notes": ["A Bader charge is not an oxidation state: in a salt it's usually smaller, and in an alloy it also counts how the atoms share the space.", "Our own script averages the atoms' charges, and gives any maximum of the density on a bond between two like atoms of a non-metal or metalloid to those atoms.", "The values leave out spin–orbit coupling."], "caution": "The crystal's structure or ground state is in some doubt; see the notes after the results.", "structure": {"cell": {"a": 8.074, "b": 4.686, "c": 8.704, "beta": 108.13}, "sites": [["Ba", "2m", 0.2531, 0, 0.8009], ["Ba", "2n", 0.2271, 0.5, 0.1985], ["Rh", "1a", 0, 0, 0], ["As", "1e", 0.5, 0.5, 0], ["I", "1f", 0, 0.5, 0.5], ["I", "1g", 0.5, 0, 0.5]], "relaxed_in": "r²SCAN+rVV10", "starting_structure": "a calculated one from the Alexandria database"}, "values": {"mean_charges_e": {"Ba": 1.27, "Rh": -1.61, "As": -1.81, "I": -0.82}, "mean_basin_volumes_Å3": {"Ba": 30.1, "Rh": 40.3, "As": 45.1, "I": 53.6}}, "ground_state": {"method": "r²SCAN+rVV10", "program": "our DFT code", "energy_above_hull_meV_per_atom": 0, "magnetic_order": "none"}, "notes_on_the_results": {"notes": ["The remaining notes are on the crystal's structure and ground state.", "In our tests on compounds of Rh, Ir, Pd, Pt or Au with oxygen or a halogen, so narrow a gap in r²SCAN+rVV10 was typically 45 to 65% narrower than HSE06's, which may itself be too wide."]}, "run_times": {"this_property": ["Our DFT code, r²SCAN+rVV10 single point with Bader charges (8 atoms, 140 k-points): 68 s on 4 vCPUs (Intel Xeon)."]}}